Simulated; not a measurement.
{"property": "capture of carriers at a defect's level", "host": "diamond", "formula": "C", "space_group": "Fd-3m", "defect": "Ge on a site of C next to Ge on a site of C", "symbol": "Ge_C–Ge_C", "level": "(+1/0)", "series": ["Capture at the levels of Ge_C–Ge_C in diamond", "Capture at the (+1/0) level of Ge_C in diamond, alone and with a neighbouring defect"], "method": "Every value is calculated by DFT, and not measured, in our plane-wave PAW DFT code. Each is under its method's name: the screened hybrid HSE06; DD-r²SCAN, which is r²SCAN with a share of 1/ε∞ = 0.173 of unscreened exact exchange; the middle-range hybrid HISS; or plain r²SCAN, whose gap is too narrow. The cell has 216 sites, on r²SCAN's lattice, with a shifted 2×2×2 k-mesh and smooth cutoffs centred on 390 eV (HSE06, DD-r²SCAN, HISS and r²SCAN). Each charge's start came from a search of many sites, shapes and spins in r²SCAN and HSE06, on an earlier build. HSE06 relaxed those starts. To find two states that a downhill path joins, one charge's structure is then given the other charge and relaxed. Each method relaxed both states at those spins, and followed each along the line through the minima, with closed shells kept unpolarised. Lower electronic states were searched for at both minima's structures, and not at the other points. The points take a looser SCF tolerance than the default, which moved a test's energy by under 0.2 meV. Where the carrier leaves its orbital on the defect, the difference of the two curves is extended as a straight line. Levels have Kumagai and Oba's correction (Phys. Rev. B 89, 195205), and count from that method's own band edges. Cross-sections follow Alkauskas, Yan and Van de Walle (Phys. Rev. B 90, 075202), on each method's anharmonic curves. All take HSE06's electron–phonon coupling with the bands within 26 meV of the edge, uncorrected for the cell's charge, and a point charge's Sommerfeld factor at HSE06's harmonic mean mass. That analysis is by our own code. There is no spin–orbit coupling, dispersion term, vibrational entropy or narrowing of the gap by vibrations.", "lab_check": {"result": "This kind missed most of the marks that were set before it was compared with measurements. Only its levels passed. The figures are HSE06's, mostly for Si, Ge and GaN, and no gate oxide or silicon nitride was checked.", "levels": "Passed in HSE06 and DD-r²SCAN, and missed in the other two. 55 of 57 were found, and missed by 0.13 eV on average (10% of the gap), and by up to 0.67. DD-r²SCAN's missed by 0.13, HISS's by 0.18 and r²SCAN's by 0.28. Differences within a host missed by 0.14 eV, which is 90% of their mean size, though those over 0.2 eV had the right sign in 93% of pairs. The only three in oxides (Ga₂O₃ and ZnO) were all about 0.4 eV too shallow (34 to 71% of their depth). HSE06's gaps of GaN and AlN are 8% too narrow, and the other hybrids' 5 to 16% too wide. Oxides' gaps may be further off.", "relaxation_energies": "Missed. 20 were too large by 0.17 eV on average (53% of the measured mean), as an offset and not a factor, and the other hybrids' were larger still. In GaN about 0.07 eV of that comes from how the measured ones are defined. Changes within a host were good to 28%, and those over 0.1 eV had the right sign in 96% of pairs. Ten phonon energies were 37% too low, largely as they leave out the ions beyond the cell.", "light": "Missed. All 16 energies were too low, by 0.45 eV on average (17%; DD-r²SCAN's missed by 12% and HISS's by 11%) and by up to 1.3 in ZnO, though changes over 0.2 eV within a host all had the right sign. Ten widths in GaN were within 11% on average, but their order was unreliable.", "cross_sections": "Missed badly. 30 of 44 got a value. The 16 that release under three times their relaxation energy were off by a median factor of 10, and by up to 10⁵. The other 14 were off by a median factor of about 6,000, and by up to 10¹⁰ or more, nearly all too low, as were all 7 at attractive centres.", "barriers": "Missed. The cross-sections' own had a value for only 11, which missed by 0.02 eV on average, or as much as their size. Of the 16 classical barriers on the curves, 8 were under 0.1 eV, and the rest were 0.12 to 2.3 eV. So a high barrier or a small cross-section here doesn't show that the real capture is slow."}, "known_error": "A random sample, of 69 levels of 25 defects, was repeated in HSE06 in a cell about twice as large, at one k-point. In gaps over 2 eV the levels moved by 0.3% of the gap on average, the relaxation energies by 1.5% of their mean and the barriers by 5% of theirs. In narrower gaps those were 1.3%, 7% and 27%, the last mostly in a few cases. Cross-sections typically moved under twofold, but at worst by over 10⁵ (in Ge). By the later, fuller set of those repeats, about one in nine distances between the minima, and one in seven Huang–Rhys factors, moved by 10% or more. Searching 26 crossings in all coordinates changed their barriers by about 20% of their mean, and lowered 5 by over 0.1 eV. In a small cell, VASP's HSE06 repeated 172 sums of the two relaxation energies to 0.3% of their mean in the wider gaps, and to 0.5% in the narrower. In one more it ended in another electronic state, and was 55% higher. A barrier that rests on an extended curve is rough. Searching 61 defects again, with three times the random moves, found a lower state at 7 of their 183 stable charges (4%).", "definitions": "Q is the mass-weighted distance along the straight line from the higher charge's minimum (x = 0) to the lower's (x = 1). A charge's relaxation energy is its energy at the other's structure above its own minimum. Its phonon energy is from the cell's curvature along Q about that minimum, and its Huang–Rhys factor counts the phonons in its relaxation. A barrier on the curves is the least classical energy at which the two states meet, with the carrier at its band's edge. Tunnelling or a crossing off the line can make a real activation energy far lower, and a repulsive centre's field adds to it. Marcus's is (released − λ)²/4λ, for the mean relaxation energy λ, where the two are within twofold. A capture is inverted if it releases more than the final charge's relaxation energy. Light's energies are vertical ones, between the level and that band's edge. They're given where they lie in the gap and both charges keep the carrier on the defect, and don't show that it glows. A width is at half height, for a Gaussian. It takes one vibration along the line for all those in the cell, and so is narrower than they would give wherever soft and stiff ones both take part. A cross-section is for direct capture by many phonons alone, into one final structure, and is the coefficient over √(3kT/m), with the density-of-states mass. It leaves out capture through excited or hydrogen-like states, other vibrations, Auger capture and light, so a real one can be far larger. The carrier is taken to be in its band, though many oxides trap holes by themselves. A host's atom between the sites, with an empty site beside it, has sometimes just swung aside by about 1 Å, with its bonds whole. A small v is a vacancy.", "band_gap_eV": {"HSE06": 5.29, "DD-r²SCAN": 5.59, "HISS": 6.02, "r²SCAN": 4.36}, "level_above_valence_band_eV": {"HSE06": 0.57, "DD-r²SCAN": 0.68, "HISS": 0.77, "r²SCAN": 0.18}, "distance_between_the_minima_u½Å": {"HSE06": 0.68, "DD-r²SCAN": 0.68, "HISS": 0.72, "r²SCAN": 0.62}, "longest_move_of_an_atom_Å": {"HSE06": 0.04, "DD-r²SCAN": 0.04, "HISS": 0.04, "r²SCAN": 0.04}, "states": [{"charge": 1, "net_spin_μB": 1, "structure_in_HSE06": "One Ge lies on a 4-fold site of C, with 3 C at 1.75 Å and 1 Ge at 2.09 Å. One Ge lies on a 4-fold site of C, with 3 C at 1.75 Å and 1 Ge at 2.09 Å. Those two atoms are 2.09 Å apart.", "relaxation_energy_eV": {"HSE06": 0.32, "DD-r²SCAN": 0.32, "HISS": 0.36, "r²SCAN": 0.26}, "phonon_energy_meV": {"HSE06": 74, "DD-r²SCAN": 75, "HISS": 74, "r²SCAN": 75}, "Huang_Rhys_factor": {"HSE06": 4.3, "DD-r²SCAN": 4.3, "HISS": 4.8, "r²SCAN": 3.5}}, {"charge": 0, "net_spin_μB": 0, "structure_in_HSE06": "One Ge lies on a 4-fold site of C, with 3 C at 1.75 Å and 1 Ge at 2.01 Å. One Ge lies on a 4-fold site of C, with 3 C at 1.75 Å and 1 Ge at 2.01 Å. Those two atoms are 2.01 Å apart.", "relaxation_energy_eV": {"HSE06": 0.35, "DD-r²SCAN": 0.36, "HISS": 0.39, "r²SCAN": 0.3}, "phonon_energy_meV": {"HSE06": 81, "DD-r²SCAN": 83, "HISS": 82, "r²SCAN": 83}, "Huang_Rhys_factor": {"HSE06": 4.3, "DD-r²SCAN": 4.3, "HISS": 4.8, "r²SCAN": 3.6}}], "electron_capture": {"reaction": "Ge_C–Ge_C(+1) + e⁻ → Ge_C–Ge_C(0)", "centre": "attractive", "energy_released_eV": {"HSE06": 4.73, "DD-r²SCAN": 4.91, "HISS": 5.25, "r²SCAN": 4.17}, "barrier_on_the_curves_eV": {"HSE06": "over 2.5", "DD-r²SCAN": "over 2.5", "HISS": "over 2.5", "r²SCAN": "over 2.5"}, "Marcus's_barrier_eV": {"HSE06": "over 2.5", "DD-r²SCAN": "over 2.5", "HISS": "over 2.5", "r²SCAN": "over 2.5"}, "emitted_light_eV": {"HSE06": 4.38, "DD-r²SCAN": 4.55, "HISS": 4.86, "r²SCAN": 3.87}, "its_width_at_0_K_eV": {"HSE06": 0.4, "DD-r²SCAN": 0.4, "HISS": 0.42, "r²SCAN": 0.37}, "absorbed_light_that_frees_the_carrier_eV": {"HSE06": 5.04, "DD-r²SCAN": 5.23, "HISS": 5.61}, "doubts_on_the_cross_section": "In HSE06 the capture releases over three times its relaxation energy, where one vibration gives far too little, and other routes usually take over. An attractive centre often captures much faster through its hydrogen-like states.", "direct_multiphonon_cross_section_at_300_K_cm²": {"HSE06": "under 1e-24", "DD-r²SCAN": "under 1e-24", "HISS": "under 1e-24", "r²SCAN": "under 1e-24"}, "in_HSE06": {"coupling_eV_per_u½Å": 0.021, "coupling_taken_at": "Ge_C–Ge_C(0)", "Sommerfeld_factor_at_300_K": 17.0}}, "hole_capture": {"reaction": "Ge_C–Ge_C(0) + h⁺ → Ge_C–Ge_C(+1)", "centre": "neutral", "energy_released_eV": {"HSE06": 0.57, "DD-r²SCAN": 0.68, "HISS": 0.77, "r²SCAN": 0.18}, "barrier_on_the_curves_eV": {"HSE06": 0.06, "r²SCAN": 0.01}, "Marcus's_barrier_eV": {"HSE06": 0.04, "DD-r²SCAN": 0.08, "HISS": 0.1, "r²SCAN": 0.01}, "emitted_light_eV": {"HSE06": 0.25, "DD-r²SCAN": 0.36, "HISS": 0.41}, "absorbed_light_that_frees_the_carrier_eV": {"HSE06": 0.92, "DD-r²SCAN": 1.03, "HISS": 1.16, "r²SCAN": 0.48}, "direct_multiphonon_cross_section_at_300_K_cm²": {"HSE06": 5.7e-15, "DD-r²SCAN": 2.8e-15, "HISS": 2.1e-15, "r²SCAN": 6.9e-15}, "its_range_among_the_hybrids_in_decades": 0.4, "in_HSE06": {"coupling_eV_per_u½Å": 0.11, "coupling_taken_at": "Ge_C–Ge_C(+1)", "Sommerfeld_factor_at_300_K": 1.0, "coefficient_at_300_K_cm³_per_s": 8.6e-08, "cross_section_cm²": {"150 K": 7.7e-15, "450 K": 5.1e-15}, "its_activation_energy_near_300_K_eV": -0.01}}, "agreement_between_methods": {"the_level_lies": {"in the gap's lower half": "HSE06, DD-r²SCAN, HISS and r²SCAN"}, "the_lower_barrier_on_the_curves_is": {"the hole's": "HSE06, DD-r²SCAN, HISS and r²SCAN"}, "the_electron's_capture_is": {"inverted": "HSE06, DD-r²SCAN, HISS and r²SCAN"}, "the_hole's_capture_is": {"inverted": "HSE06, DD-r²SCAN and HISS", "not inverted": "r²SCAN"}, "range_of_λ_among_the_hybrids_as_percent_of_its_mean": 12}, "atoms_in_HSE06": {"orbital_that_takes_the_carrier": "By Löwdin's projections at x = 0.5 and one k-point, which can make like atoms differ, it has 23% on Ge1 (mostly p) and 23% on Ge2 (mostly p), and 5% on the half of the atoms that is furthest from the defect.", "bonds_and_near_distances_that_change_most_Å_from_+1_to_0": ["Ge1–Ge2 2.090 → 2.009", "C9–C3 1.540 → 1.508", "C4–C11 1.540 → 1.509", "C1–C7 1.540 → 1.508", "C6–C10 1.540 → 1.508", "C2–C8 1.540 → 1.508"], "columns": "atom | place at x = 0, in Å from the defect's middle | move to x = 1, in Å | moments at x = 0 and 1, in μB", "nearest_atoms": ["Ge1 | 0.60 0.60 -0.60 | -0.02 -0.02 0.02 | 0.21 0.00", "Ge2 | -0.60 -0.60 0.60 | 0.02 0.02 -0.02 | 0.21 0.00", "C1 | -1.48 -1.48 -0.63 | -0.02 -0.02 0.03 | 0.04 0.00", "C2 | -1.48 0.63 1.48 | -0.02 -0.03 0.02 | 0.04 0.00", "C3 | 1.48 1.48 0.63 | 0.02 0.02 -0.03 | 0.04 0.00", "C4 | 1.48 -0.63 -1.48 | 0.02 0.03 -0.02 | 0.04 0.00", "C5 | 0.63 -1.48 1.48 | -0.03 -0.02 0.02 | 0.04 0.00", "C6 | -0.63 1.48 -1.48 | 0.03 0.02 -0.02 | 0.04 0.00", "C7 | -2.28 -2.28 0.42 | -0.01 -0.01 0.00 | 0.02 0.00", "C8 | -2.28 -0.42 2.28 | -0.01 0.00 0.01 | 0.02 0.00", "C9 | 2.28 2.28 -0.42 | 0.01 0.01 0.00 | 0.02 0.00", "C10 | 0.42 2.28 -2.28 | 0.00 0.01 -0.01 | 0.02 0.00", "C11 | 2.28 0.42 -2.28 | 0.01 0.00 -0.01 | 0.02 0.00"]}, "curves_in_HSE06": {"columns": "x | Q in u½Å | the cell's energy in eV above its own minimum, of Ge_C–Ge_C(+1) | of Ge_C–Ge_C(0). Brackets mark a point that the curve leaves out, as one charge's electrons are changing their state there or before it, and a dash one that wasn't obtained.", "points": ["-3.09 | -2.11 | 2.585 | 4.964", "-2.23 | -1.52 | 1.388 | 3.246", "-1.43 | -0.98 | 0.589 | 1.920", "-0.67 | -0.46 | 0.134 | 0.948", "0.00 | 0.00 | 0.000 | 0.350", "0.25 | 0.17 | 0.019 | 0.200", "0.50 | 0.34 | 0.078 | 0.090", "0.75 | 0.51 | 0.176 | 0.023", "1.00 | 0.68 | 0.316 | 0.000", "1.62 | 1.11 | 0.849 | 0.148", "2.24 | 1.54 | (1.565) | 0.613", "2.86 | 1.96 | – | 1.414", "3.48 | 2.38 | – | 2.616"]}, "host_crystal": {"primitive_cell_Å": ["0.0000 1.7799 -1.7799", "-1.7799 -1.7799 0.0000", "0.0000 1.7799 1.7799"], "supercell_matrix": [[-3, 0, 3], [-3, 0, -3], [-3, -6, -3]], "nearest_image_Å": 10.7, "means_over_directions_in_r²SCAN": {"optical_permittivity": 5.78, "static_permittivity": 5.78}, "masses_of_one_band_and_valley_in_HSE06": {"electron": {"density_of_states": 0.48, "harmonic_mean": 0.37}, "hole": {"density_of_states": 0.61, "harmonic_mean": 0.33}}}, "notes_on_the_results": {"notes_with_values_in_HSE06_unless_they_name_another_method": ["In the search for starts this pair at +1 and 0 lay above its separated parts at every Fermi level, so there it isn't bound, and would last only while they can't move."]}, "run_times": ["HSE06 relaxation and search for lower electronic states in our DFT code, 3 runs (216 atoms): 26 to 32 s each on one H100.", "HSE06 in our DFT code: both charges' relaxations, the points of both curves, and the searches for lower electronic states (216 atoms): 162 s on one H100.", "HSE06 relaxation of the perfect supercell, and band edges in the primitive cell, in our DFT code (216 atoms): 9 s on one H200.", "HSE06 electron–phonon couplings with the band edges in our DFT code (216 atoms): 111 s on one H100.", "DD-r²SCAN in our DFT code: both charges' relaxations, the points of both curves, and the searches for lower electronic states (216 atoms): 173 s on one H100.", "DD-r²SCAN relaxation of the perfect supercell, and band edges in the primitive cell, in our DFT code (216 atoms): 15 s on one H200.", "HISS in our DFT code: both charges' relaxations, the points of both curves, and the searches for lower electronic states (216 atoms): 182 s on one H100.", "HISS relaxation of the perfect supercell, and band edges in the primitive cell, in our DFT code (216 atoms): 27 s on one H200.", "r²SCAN in our DFT code: both charges' relaxations, the points of both curves, and the searches for lower electronic states (216 atoms): 965 s on 32 vCPUs (AMD EPYC 9755).", "r²SCAN relaxation of the perfect supercell, and band edges in the primitive cell, in our DFT code (216 atoms): 27 s on 32 vCPUs (Intel Xeon)."]}